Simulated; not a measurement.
{"formula": "Cs2ZnI4", "space_group": "Pnma", "property": "refractive index and optical absorption", "method": {"name": "r²SCAN+rVV10 by independent particles, moved to HSE06's gap, without excitons, local fields, phonons or spin–orbit coupling", "program": "dft", "known_error": "In our tests on 54 crystals with direct gaps over 1.2 eV, it missed the refractive index measured below the gap by 3% on average, while Abbe numbers were about a quarter too high, and absorption near the edge was often only half the measured."}, "notes": ["If p, d or f levels of I form a band edge, spin–orbit coupling mixes them, which can shrink the spread between polarisations.", "The onsets rest on HSE06's gap, which is too narrow in such halides, and leave out excitons, which lower a real edge and so take back part of that error. In our tests on five, that gap lay from 1.5 eV under the measured edge of absorption to 0.3 above it.", "The remaining notes are on the crystal's structure and ground state.", "The gap of a halide in r²SCAN+rVV10 is typically 25 to 35% too narrow, by our tests.", "With spin–orbit coupling a gap in r²SCAN+rVV10 is usually too narrow, so it needn't be nearer the real one than the gap without."], "caution": "Some of these results are doubtful; see the notes after them.", "structure": {"cell": {"a": 10.803, "b": 8.212, "c": 14.241}, "sites": [["Cs", "4c", 0.0258, 0.25, 0.1633], ["Cs", "4c", 0.3684, 0.25, 0.8996], ["Zn", "4c", 0.263, 0.25, 0.578], ["I", "4c", 0.0023, 0.25, 0.8949], ["I", "4c", 0.1882, 0.25, 0.404], ["I", "8d", 0.1685, 0.5088, 0.6539]], "relaxed_in": "r²SCAN+rVV10", "starting_structure": "a calculated one from the Materials Project"}, "values": {"refractive_index_at_long_wavelengths": 1.87, "electronic_permittivity": 3.51, "refractive_index_at_589_nm": 1.93, "refractive_index_at_589_nm_by_polarisation": {"along a": 1.93, "along b": 1.93, "along c": 1.91}, "birefringence_at_long_wavelengths": 0.016, "birefringence_at_589_nm": 0.017, "abbe_number": 23, "onset_of_direct_absorption_at_1_per_μm_eV": 4.4, "onset_above_band_gap_eV": 0.04, "onset_of_direct_absorption_at_10_per_μm_eV": 4.75, "direct_absorption_at_589_nm_per_μm": 0, "efficiency_of_an_ideal_solar_cell_0.5_μm_thick_by_direct_absorption_percent": 0.0}, "ground_state": {"method": "r²SCAN+rVV10", "program": "dft", "energy_above_hull_meV_per_atom": 0, "magnetic_order": "none"}, "notes_on_the_results": {"notes": ["Every transition is moved up by 0.53 eV, which makes the least direct gap 4.37 eV, as in HSE06. That is also its band gap.", "The transition across r²SCAN+rVV10's least direct gap, at Γ, is allowed: its Kane energy 2|p|²/m is 2.99 eV, as a mean over polarisations (0.00 along a, 9.0 along b and 0.00 along c).", "Some polarisation reaches 1 per μm at 4.37 eV, and at 4.68 eV all of them do, a spread of 0.32 eV. By axis, it is first reached at 4.68 eV along a, 4.37 eV along b and 4.55 eV along c.", "Up to 11 eV, the mean ε₂, smoothed by 0.1 eV, has peaks of 1.8 at 5.4 eV and 7.4 at 6.7 eV.", "Spin–orbit coupling, which is left out, narrows the least direct gap by 0.27 eV, and may move the onsets by as much.", "The remaining notes are on the crystal's structure and ground state.", "The ground state's band edges weren't searched for again with spin–orbit coupling, so its gap with that may be too wide."]}, "run_times": {"this_property": ["HSE06 single point with band energies (28 atoms, 4 k-points, bands at 6 k-points): 60 s on 32 vCPUs (AMD EPYC).", "r²SCAN+rVV10 single point with independent-particle optics (28 atoms, 18 k-points, 402 bands, k·p interpolation between the k-points): 1.7 min on 16 vCPUs (AMD EPYC).", "r²SCAN+rVV10 single point with independent-particle optics (28 atoms, 18 k-points, 1 k-point for the optics, 91 empty bands): 50 s on 16 vCPUs (AMD EPYC).", "Together these used 73 vCPU-minutes."]}}